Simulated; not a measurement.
{"formula": "SnNbF6", "space_group": "C2/m", "property": "dielectric response", "method": {"name": "r²SCAN finite displacements for the vibrations and the Born charges, by forces and Berry phases, and HSE06 perturbation theory for the electronic permittivity, at 0 K, in its magnetic order", "program": "dft", "known_error": "In our tests of this method on magnetic insulators in which HSE06 gave a value, most of them with a U, the electronic permittivity was typically 5% from the measured one (12 crystals, whose mean errors reached 10%), and the static one typically 7% (15, many measured at room temperature, whose mean errors reached 21%), but no tested crystal had a moment on a 4d or 5d metal."}, "notes": ["Perturbation theory here doesn't take r²SCAN with spin, so the electronic permittivity is HSE06's, on the same structure.", "The indices and the reflectance, at normal incidence, hold well below the gap and above the vibrations, and the polarisability is by Clausius and Mossotti's relation. A single permittivity is a mean over directions, and the single index and the reflectance follow from the mean electronic permittivity. The principal indices are listed lowest first, and the birefringence is their spread.", "Tensors have x along a and y in the plane of a and b, and a Born tensor is that of the atom at its site's listed position, with a row for each direction of the field. An element's sites are numbered in the structure's order.", "The listed frequencies are harmonic, at Γ and transverse, with each degenerate set given once, and a negative one is imaginary. Stability away from Γ wasn't calculated.", "The values leave out spin–orbit coupling.", "The remaining notes are on the crystal's structure and ground state.", "r²SCAN can choose the wrong magnetic order, or give one to a crystal that really has none."], "caution": "Some of these results are doubtful; see the notes after them.", "structure": {"cell": {"a": 9.697, "b": 6.296, "c": 5.795, "beta": 121.13}, "sites": [["Sn", "2a", 0, 0, 0], ["Nb", "2d", 0, 0.5, 0.5], ["F", "4i", 0.2825, 0, 0.1632], ["F", "8j", 0.0557, 0.2699, 0.3298]], "relaxed_in": "r²SCAN", "starting_structure": "a calculated one from the Alexandria database"}, "values": {"static_permittivity": 24.4, "electronic_permittivity": 2.48, "ionic_permittivity": 21.9, "refractive_index": 1.58, "principal_refractive_indices": [1.56, 1.577, 1.591], "birefringence": 0.031, "reflectance_below_the_gap": 0.05, "electronic_polarisability_Å3_per_formula_unit": 12.0, "static_permittivity_tensor": [[17.2, 0, 4.8], [0, 17.4, 0], [4.8, 0, 38.5]], "electronic_permittivity_tensor": [[2.44, 0, 0.02], [0, 2.53, 0], [0.02, 0, 2.48]], "born_charges_e": [{"site": "Sn", "mean": 3.49, "tensor": [[3.36, 0, -0.16], [0, 3.55, 0], [0.49, 0, 3.57]]}, {"site": "Nb", "mean": 5.05, "tensor": [[4.63, 0, 0.6], [0, 5.34, 0], [-0.67, 0, 5.16]]}, {"site": "F1", "mean": -1.4, "tensor": [[-2.13, 0, -1.39], [0, -0.53, 0], [-1.17, 0, -1.53]]}, {"site": "F2", "mean": -1.44, "tensor": [[-0.93, 0.86, 0.58], [0.84, -1.96, -1.16], [0.63, -1.14, -1.42]]}], "infrared_active_frequencies_cm-1": [57, 69, 92, 111, 116, 126, 175, 213, 218, 402, 441, 447], "permittivity_that_each_adds": [10.5, 1.28, 3.7, 2.77, 0.74, 0.21, 0.37, 0.0, 0.33, 0.67, 0.59, 0.69], "other_optical_frequencies_cm-1": [-22, 74, 129, 163, 200, 216, 244, 363, 598], "highest_polar_longitudinal_frequency_cm-1": 624}, "ground_state": {"method": "r²SCAN", "program": "dft", "energy_above_hull_meV_per_atom": 99, "magnetic_order": "ferromagnetic", "kind_of_order_is_decided_in_this_method": false}, "notes_on_the_results": {"notes": ["Of the 21.9 that the ions add to the mean permittivity, 10.5 comes from the vibration at 57 cm⁻¹ (kinetic energy 72% F and 27% Sn), 3.70 from that at 92 cm⁻¹ (61% Sn and 30% F) and 2.77 from that at 111 cm⁻¹ (53% F and 39% Sn).", "The lowest optical vibration's kinetic energy is 100% F, and the highest one's 100% F.", "The lowest frequency is too near zero to tell whether the crystal would distort, since for such a vibration a real one under 29 cm⁻¹ can't be told from an imaginary one.", "By site, the lowest vibration's kinetic energy is 99% F2.", "Where the gap without exact exchange is narrow or closed, as it is here, HSE06's electronic permittivity can be far off.", "Whether it has a gap depends on its magnetic state, since it is a metal in at least one other that was tried.", "The structure's symmetry forbids piezoelectricity.", "For comparison, the crystal was relaxed again and calculated wholly in PBEsol, with a U of 3.5 eV on Nb. Its volume there is 4.0% larger. Its gap on the k-mesh is then 1.82 eV. That gives a mean electronic permittivity of 2.61 and a static one of 16.1, with the lowest vibration at 14 cm⁻¹. That relaxation, and any run in PBEsol with phonons or Berry phases, count in this record's times, but not in its values.", "The remaining notes are on the crystal's structure and ground state.", "The crystal's relaxation began in space group Fm-3m with 8 atoms in the primitive cell, and didn't keep that symmetry.", "The magnetic order is undecided, since the lowest states are too close to rank with confidence.", "The gap depends on the order: in r²SCAN and on the same k-points, another state, with opposed spins and no net moment, has a gap that is 0.16 eV wider.", "Without a U, the gap in r²SCAN of a compound with moments on an open d shell can be several times too narrow."]}, "run_times": {"this_property": ["r²SCAN finite-difference Γ-point phonons with their ground state, 2 runs (8 atoms, spin-polarised): 4.7 min (252 k-points) and 14 min (10×10×10 k-mesh) on 16 vCPUs (Intel Xeon).", "r²SCAN single point with Berry-phase polarisation, 15 runs (8 atoms, 7×7×7 k-mesh, spin-polarised): 19 to 56 s each on 16 vCPUs (Intel Xeon), summing to 8.8 min.", "HSE06 single point (8 atoms, 48 k-points, spin-polarised): 23 s on 16 vCPUs (Intel Xeon).", "HSE06 DFPT permittivity and Born charges with their ground state (8 atoms, 48 k-points, further k-points of its own for the field's response, spin-polarised): 4.7 min on 32 vCPUs (Intel Xeon).", "PBEsol+U single point, 3 runs (spin-polarised): from 14 s (8 atoms, 252 k-points) to 22 s (32 atoms, 16 k-points) on 4 vCPUs (AMD EPYC), summing to 53 s.", "PBEsol+U single point (32 atoms, 72 k-points, spin-polarised): 24 s on 16 vCPUs (AMD EPYC).", "PBEsol+U search for the lowest filling of the orbitals (32 atoms, 9 k-points, spin-polarised, light settings): 4.8 min on 4 vCPUs (AMD EPYC).", "PBEsol+U relaxation, 2 runs (32 atoms, 16 k-points, spin-polarised): 13 s (2 steps) and 44 s (12 steps) on 16 vCPUs (AMD EPYC).", "PBEsol+U single point with band energies (8 atoms, 252 k-points, bands at 135 k-points, spin-polarised): 27 s on 16 vCPUs (AMD EPYC).", "PBEsol+U single point with band energies, 2 runs (8 atoms, 252 k-points, spin-polarised): 13 s (bands at 8 k-points) and 16 s (bands at 40 k-points) on 4 vCPUs (AMD EPYC).", "PBEsol+U DFPT Γ-point phonons, permittivity and Born charges with their ground state (8 atoms, 105 k-points, further k-points of its own for the field's response, spin-polarised): 58 s on 16 vCPUs (Intel Xeon).", "Together these used 11 vCPU-hours."]}}